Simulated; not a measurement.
{"formula": "Sr3Zn4", "space_group": "Immm", "property": "electric field gradients and quadrupole couplings", "method": {"name": "r²SCAN", "program": "dft", "known_error": "In our tests on 74 crystals, 83 quadrupole couplings of various elements lay typically 10% from the measured ones, and within 25% four times in five, though small ones can be far off."}, "notes": ["The gradients are for atoms at rest. Vzz is the tensor's principal value of largest size. A coupling is the size of eQVzz/h, for the isotope's tabulated quadrupole moment Q (Stone, IAEA, INDC(NDS)-0833, 2021). A site's number counts its element's sites in the structure's order."], "caution": "Some of these results are doubtful; see the notes after them.", "structure": {"cell": {"a": 4.557, "b": 4.462, "c": 19.8}, "sites": [["Sr", "2a", 0, 0, 0], ["Sr", "4j", 0.5, 0, 0.1832], ["Zn", "4i", 0, 0, 0.4361], ["Zn", "4j", 0.5, 0, 0.3699]], "relaxed_in": "r²SCAN", "starting_structure": "a guess, made by putting other elements into another crystal's structure, and relaxing or resizing it with learned potentials"}, "values": {"sites": {"Sr1": {"Vzz_1e21_V_per_m2": 1.96, "asymmetry": 0.65, "isotope": "87Sr", "quadrupole_coupling_size_MHz": 14.5, "highest_NQR_line_MHz": 2.33}, "Sr2": {"Vzz_1e21_V_per_m2": -1.32, "asymmetry": 0.43, "isotope": "87Sr", "quadrupole_coupling_size_MHz": 9.73, "highest_NQR_line_MHz": 1.6}, "Zn1": {"Vzz_1e21_V_per_m2": 5.53, "asymmetry": 0.21, "Vzz_axis": "along b", "isotope": "67Zn", "quadrupole_coupling_size_MHz": 16.3, "highest_NQR_line_MHz": 4.86}, "Zn2": {"Vzz_1e21_V_per_m2": 4.79, "asymmetry": 0.89, "Vzz_axis": "along b", "isotope": "67Zn", "quadrupole_coupling_size_MHz": 14.1, "highest_NQR_line_MHz": 3.81}}}, "ground_state": {"method": "r²SCAN", "program": "dft", "energy_above_hull_meV_per_atom": 2, "magnetic_order": "none"}, "notes_on_the_results": {"notes": ["At Sr1 and Sr2, a coarser mesh of k-points may change the gradient by up to a quarter, or by 0.04 × 10²¹ V/m² where it is small.", "Where the asymmetry is near 1, Vzz's sign and axis say little.", "The remaining notes are on the crystal's structure and ground state.", "Learned potentials relaxed some other structures of this formula and put them higher, and DFT didn't calculate them, so one may still be lower."]}, "run_times": {"this_property": ["r²SCAN single point with electric field gradients, 2 runs (7 atoms): 12 s (1,125 k-points) and 21 s (1,944 k-points) on 16 vCPUs (AMD EPYC)."]}}